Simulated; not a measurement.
{"formula": "Y2MgIn", "space_group": "P4/mmm", "property": "Bader charges", "method": {"name": "r²SCAN, with Bader's analysis of the density", "program": "our DFT code", "known_error": "In our tests on over 100 crystals, our DFT code's and VASP's mean charges of an element differed by 0.01 e in the median, and by about 0.3 e at most, in perchlorates, where our DFT code's match a calculation with all the electrons."}, "notes": ["A Bader charge is not an oxidation state: in a salt it's usually smaller, and in an alloy it also counts how the atoms share the space.", "Our own script averages the atoms' charges, and gives any maximum of the density on a bond between two like atoms of a non-metal or metalloid to those atoms.", "Electrons between the atoms, as in an electride, count as an atom's unless the density has a maximum there."], "structure": {"cell": {"a": 5.277, "c": 3.843}, "sites": [["Y", "2e", 0, 0.5, 0.5], ["Mg", "1a", 0, 0, 0], ["In", "1c", 0.5, 0.5, 0]], "relaxed_in": "r²SCAN", "starting_structure": "a calculated one from the Open Quantum Materials Database"}, "values": {"mean_charges_e": {"Y": 1.24, "Mg": -0.32, "In": -2.16}, "mean_basin_volumes_Å3": {"Y": 20.6, "Mg": 24.0, "In": 41.7}}, "ground_state": {"method": "r²SCAN", "program": "our DFT code", "energy_above_hull_meV_per_atom": 13, "magnetic_order": "none"}, "notes_on_the_results": {"notes": ["The remaining notes are on the crystal's structure and ground state.", "Another structure of this formula, one built by analogy with a form of Dy₂MgIn, in space group Fm-3m, lies 13 meV per atom below the crystal."]}, "run_times": {"this_property": ["Our DFT code, r²SCAN single point with Bader charges (4 atoms, 1,944 k-points): 15 s on 4 vCPUs (Intel Xeon)."]}}